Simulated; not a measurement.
{"formula": "LaHoPdSe3", "space_group": "P2_1/m", "property": "band gap", "method": {"name": "HSE06, without phonons or spin–orbit coupling", "program": "our DFT code", "known_error": "In our tests on nine compounds of Pd, Pt or Ir without moments, none an oxide, fluoride or chloride, HSE06 missed the measured gap by 0.3 eV on average, either way."}, "notes": ["HSE06's band edges were sought on its k-mesh, at points where the ground state's bands lie at or near their edges, and where its own levels pointed to a narrower gap. So a place that symmetry doesn't fix is usually taken from those bands, and is only rough.", "Real 4f levels can lie within the gap, and absorb light below it.", "Coordinates of k are in the reciprocal axes of the conventional cell.", "The remaining notes are on the crystal's structure and ground state.", "Ho is calculated as trivalent, with its 4f electrons held in the core, so their moment and levels are left out. Its PAW file is pslibrary's, regenerated with an added f projector that was set by agreement with VASP."], "values": {"band_gap_eV": 0.46, "gap_type": "indirect", "valence_top_at": "Γ", "conduction_bottom_at": "zone-boundary point k = (0, 0, 0.5)", "least_direct_gap_eV": 0.55, "least_direct_gap_at": "near k = (0.02, 0, 0.28)"}, "structure": {"cell": {"a": 7.745, "b": 4.039, "c": 9.597, "beta": 104.58}, "sites": [["La", "2e", 0.2262, 0.25, 0.2948], ["Ho", "2e", 0.6933, 0.25, 0.1728], ["Pd", "2e", 0.0951, 0.25, 0.5969], ["Se", "2e", 0.06, 0.25, 0.8537], ["Se", "2e", 0.5787, 0.25, 0.8586], ["Se", "2e", 0.7089, 0.25, 0.4659]], "relaxed_in": "r²SCAN", "starting_structure": "a calculated one from the Alexandria database"}, "ground_state": {"method": "r²SCAN", "program": "our DFT code", "energy_above_hull_meV_per_atom": 25, "band_gap_eV": 0.17, "magnetic_order_without_4f_moments": "none"}, "run_times": {"this_property": ["Our DFT code, HSE06 single point with band energies, 4 runs (12 atoms, 70 k-points): from 6.8 min (bands at 3 k-points) to 14 min (bands at 14 k-points) on 16 vCPUs (Intel Xeon), summing to 44 min.", "Our DFT code, HSE06 single point (12 atoms, 70 k-points): 4.8 min on 16 vCPUs (Intel Xeon).", "Together these used 13 vCPU-hours."]}}